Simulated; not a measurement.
{"formula": "TaNb14In", "space_group": "P4/mmm", "property": "orbital make-up of the electronic states", "method": {"name": "r²SCAN, with Löwdin's projections of the states", "program": "our DFT code", "known_error": "In our tests on 61 crystals, our DFT code and VASP agreed within 0.05 eV on a centre and 1 point on a share nine times in ten, but another choice of orbitals often changes a share by 10 to 60% of itself, and typically moves a centre by 0.1 eV, or by 0.3 for an early metal's d and 0.7 for a metal's p."}, "notes": ["Our DFT code projects the states on free atoms' orbitals, made orthogonal by Löwdin's method, and our own script averages over energy, so counts and shares are approximate.", "A shell's centre is the mean energy of the middle 80% of its filled states, over all its element's atoms, and its marks are the means around their 10% and 90% points. Its count includes its share of the bonds, so a formally empty shell has one too.", "Energies are from the Fermi level, and states are counted down to −17 eV. A shell may have gaps between its marks, so its centre is a mean and needn't be a level. Weight in a distant band can pull a mark far out, and the centre too.", "Densities of states are of both spins, and are converged to about 5%, except beside narrow peaks and in dips. Those at the Fermi level are averaged over about 0.1 eV, so beside a steep edge they take in its tail.", "The rest of the states lies in shells that aren't named, such as most elements' outer s, or in no orbital, as between the atoms. Most metals' empty p shells aren't projected on, so their neighbours' counts and shares take in part of that weight.", "These states are calculated without spin–orbit coupling, which would split In 5p and Ta 5d."], "values": {"filled_shells": {"Ta 5d": {"electrons_per_atom": 3.9, "centre_eV": -1.78, "lower_mark_eV": -3.3, "upper_mark_eV": -0.4}, "Nb 4d": {"electrons_per_atom": 4.2, "centre_eV": -1.75, "lower_mark_eV": -3.4, "upper_mark_eV": -0.4}, "In 5s": {"electrons_per_atom": 1.0, "centre_eV": -6.71, "lower_mark_eV": -7.3, "upper_mark_eV": -3.7}, "In 5p": {"electrons_per_atom": 2.4, "centre_eV": -2.71, "lower_mark_eV": -4.4, "upper_mark_eV": -0.7}}, "states_at_the_fermi_level_per_eV_per_atom": 1.12, "mean_states_per_eV_per_atom_in_ranges_from_the_fermi_level": {"−1.5 to 0 eV": 1.32, "−0.3 to 0 eV": 1.13, "0 to 0.3 eV": 1.03, "0 to 1.5 eV": 0.7}, "shares_at_the_fermi_level_percent": {"Nb 4d": 81, "Ta 5d": 4, "In 5p": 2, "the rest": 12}, "states_at_the_fermi_level_per_eV_per_atom_of_its_element": {"Ta 5d": 0.73, "Nb 4d": 1.04, "In 5s": 0.056, "In 5p": 0.33}}, "structure": {"cell": {"a": 6.632, "c": 6.637}, "sites": [["Ta", "1a", 0, 0, 0], ["Nb", "1b", 0, 0, 0.5], ["Nb", "1d", 0.5, 0.5, 0.5], ["Nb", "2e", 0, 0.5, 0.5], ["Nb", "2f", 0, 0.5, 0], ["Nb", "8r", 0.2438, 0.2438, 0.2571], ["In", "1c", 0.5, 0.5, 0]], "relaxed_in": "r²SCAN", "starting_structure": "a calculated one from the Alexandria database"}, "ground_state": {"method": "r²SCAN", "program": "our DFT code", "energy_above_hull_meV_per_atom": 16, "magnetic_order": "none"}, "notes_on_the_results": {"notes": ["Within 1.5 eV of the Fermi level the density of states, per eV and atom and averaged over about 0.1 eV, is highest (1.78) at −1.45 eV. It stays above half of that from −1.98 to +0.23 eV, which reaches beyond those 1.5 eV. Within 1.5 eV of the Fermi level it is lowest (0.41) at +1.20 eV."]}, "run_times": {"this_property": ["Our DFT code, r²SCAN single point with density of states (16 atoms, 6×6×6 k-mesh, 10×10×10 k-mesh for the density of states): 40 s on 16 vCPUs (AMD EPYC)."]}}